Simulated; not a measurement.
{"step": "Ni(CH2CHCH2)(Cp)* → Ni(cyclo[CCHCHCHCH])(CH2CHCH2)* + H*", "covered_by": "CH3*, 6 in the cell, or 5.2 a nm²", "abbreviations": {"Cp": "cyclopentadienyl, C5H5"}, "face": "NiSi₂(111)", "about": "Part of a network of reactions for the thermal atomic layer deposition of NiSi2 on itself. The slab was cut from the crystal at rev-vdW-DF2's lattice (a = 5.437 Å), and is 10.9 Å thick, with its lowest 50% of atoms held and Si outermost. In rev-vdW-DF2 it had the lowest surface energy of 18 endings of 9 low-index faces that aren't polar, each in its smallest cell, at chemical potentials midway between those of the film's equilibria with its two neighbouring solids. In rev-vdW-DF2's tests of this slab with Cl, CO and an adatom, a finer k-mesh than the energies' moved an energy of adsorption by up to 0.02 eV (2.5%), a wider cell (where the site was the same) by 0.009 eV (1.1%), and more held layers by 0.01 eV (1.2%), where the percentages are of those energies' mean size.", "method": "Plane-wave PAW DFT in our DFT code. rev-vdW-DF2 made the structures and vibrations, from starts that learned potentials proposed, and r²SCAN+rVV10, optB88-vdW and RPBE are single points on those structures. optB88-vdW is close kin to rev-vdW-DF2, so their agreement shows little. RPBE has no dispersion, so it binds large fragments too weakly, to the slab and to each other. A star marks what is adsorbed. Energies are electronic, with no zero-point energy unless they say so. PET-MAD ran with D3 dispersion. The slab is Ni36Si72, with its lowest 54 atoms held, in a cell of 1.15 nm² by 30 Å, with a dipole correction. Its k-mesh is 2×2 shifted for structures and 3×3 shifted for energies, which are extrapolated from a Gaussian smearing of 0.2 eV. Each energy had a search for lower electronic states. rev-vdW-DF2's also tested for a magnet, and the other methods have spin only where it found one. In a bond or a structure the slab's atoms are marked (s) and the layer's (l), and z is from the slab's highest atom under the layer alone. Atoms count as bonded within 1.22 times the sum of their covalent radii plus 0.1 Å, and hollows of different stacking aren't told apart. Wavenumbers are with the slab held still, so by the reduced mass the stretch of a bond to one of its atoms is too low, by up to about half where that atom is much the lighter. The layer is held still too, so the stretch of a heavy atom's bond to one of its light atoms can be several times too low. The layer's copies are spectators, and whatever the equation names is added to them. Every structure has that same count, which stay whole on the slab but are arranged anew, and its energy is taken against the layer alone, as its own search arranged it, which needn't be the lowest way. What is added can squeeze the spectators into the rest of a small cell, which can cost more than on a wide face at this coverage. Only a metal atom that is added, bare or in a complex, may bond to spectators, and not if one of its ligands is their like. Any other bond to one counts as another species, and so as another step. Whether such a layer would form, or last at a process's temperature, isn't tested here. Each reactant and product is at its lowest found, in a cell of its own with the whole layer. But Ni(CH2CHCH2)(Cp)* was sought by landing the free molecule, so a lower form may lie behind a barrier. A path may pass through such a form, and the values still count from the given one.", "the_layer_alone_in_rev-vdW-DF2": {"copies_by_their_bonds": {"C to 1 Si": 6}}, "search": "The learned potential PET-MAD began 18 scans and 40 guesses with the bonds half made, tried tops in 128 further arrangements of the spectators, and refined the lowest. DFT tried 1 of its lowest paths, and a lower one may exist. Moves between sites, of the spectators too, are taken to be faster than the step.", "known_errors": ["Against 15 barriers of small molecules on Ru, Rh, Ir and NiAl, derived from measurements (three are those of functionals that match molecular beams, one of them RPBE), the mean absolute error was 0.41 eV (46% of the mean size) in rev-vdW-DF2, 0.50 (55%) in r²SCAN+rVV10, 0.35 (39%) in optB88-vdW and 0.16 (18%) in RPBE. On average rev-vdW-DF2 put the 7 from the gas 0.56 eV (77%) too low, the 5 splittings on the surface 0.29 eV (31%) too low and the 3 recombinations 0.28 eV (22%) too high. In rev-vdW-DF2, 29 differences between them of over 0.2 eV (0.87 on average) were 58% off, and 86% had the right sign. So rev-vdW-DF2 missed our pass mark (0.2 eV and 25%, with differences under 50% off and 85% right in sign). RPBE met it. Trends between faces are barely tested. No measured case had a halogen, a precursor or a large ligand, or was on Mo or a silicide.", "In all 26 whole reactions that were checked against tabulated enthalpies (of metal halides, carbonyls and RuO₄), all four methods put the way from the gaseous precursor to the film too far uphill, by a mean 1.6 to 1.9 eV a molecule (47% to 57% of the mean size). Their spread doesn't show this error, and how it's shared among the steps is unknown.", "That check is of clean faces. Among spectators only two values were checked, water's binding among O on Ru and CO's barrier to burning among O on Rh (with 0.44 of a layer, against the measured 0.5), and the mean absolute error was 0.18 eV (20% of the mean size) in rev-vdW-DF2, 0.33 (37%) in r²SCAN+rVV10, 0.18 (21%) in optB88-vdW and 0.27 (30%) in RPBE. These are too few for a pass.", "A lower arrangement may exist. A fragment that is no step's reactant has seldom had such a start.", "Of 161 random states and tops on covered faces, a search twice as long from another seed found one lower by over 0.1 eV for 29 (18%), by 1.12 eV at most, and only a higher one for 25. It found one for 1 of the 2 that had none.", "In 14 random cases with no spin in the narrower cells, VASP's r²SCAN+rVV10 gave the saddles' heights over their two ends within 0.008 eV of this program's on average (1.0% of their mean size), and 0.04 eV at worst."], "outcome": "On the lowest proposed path DFT couldn't converge this step's saddle, so the barrier is only an estimate, which may be too high or too low. The top is no stationary point: DFT relaxed it with its reacting coordinates held where PET-MAD's path was highest, and with springs on any other bond within the adsorbate that was about to part. ", "top_above_the_free_molecule_eV": {"clean": {"rev-vdW-DF2": -0.73, "r²SCAN+rVV10": -0.84, "optB88-vdW": -0.82, "RPBE": 0.73}}, "entrance": "PET-MAD pressed the molecule through the layer onto the slab and lifted it off in several ways, and DFT relaxed only the highest point of the lowest one or two, with the height of its centre held and springs that keep its bonds from stretching far, which can raise it. A point whose layer then moved by over 0.8 Å is passed over, so the easiest way in may be lower. It lay 3.8 Å from the slab, and at -0.25 eV against the free molecule in rev-vdW-DF2. So no clear barrier over the gas was seen, but the potential may hide one further in. The layer moved by up to 0.6 Å in that relaxation, so a point further in may lie higher.", "in_rev-vdW-DF2": {"apart": {"Ni(CH2CHCH2)(Cp)*": "Ni to 1 Si; C to 1 Si", "H*": "H to 1 Si"}, "at_the_top": {"bonds_to_the_slab_Å": {"Ni1–Si(s)": [2.25, 2.55], "Ni1–Ni(s)": [2.58], "C7–Si(s)": [1.92], "C14–Si(s)": [1.88], "H15–Ni(s)": [1.82], "H15–Si(s)": [1.89]}, "own_bonds_Å": {"Ni1–C2": 2.01, "Ni1–C5": 2.13, "C2–C5": 1.4, "C5–C7": 1.5, "C10–C12": 1.4, "C12–C14": 1.43, "Ni1–C16": 2.22, "C14–C16": 1.48, "C10–C18": 1.41, "C16–C18": 1.41}, "bader_charge_e": -1.52, "bader_charges_e": {"Ni1": 0.17, "C2": -0.14, "C5": -0.09, "C7": -0.6, "C10": -0.05, "C12": -0.06, "C14": -0.74, "C16": -0.16, "C18": -0.05}, "work_function_eV": {"the_layer_alone": 4.17, "with_it": 4.03}, "wavenumbers_cm-1": "1171i 72 89 106 123 130 177 187 192 208 219 258 286 307 375 419 558 569 606 652 687 701 724 797 816 850 856 872 878 883 932 987 1023 1039 1053 1095 1111 1138 1174 1176 1231 1261 1330 1361 1388 1400 1431 1476 2908 3008 3018 3023 3079 3098 3102 3119 3176", "to_the_nearest_spectators_Å": ["H9–H(l) 2.05", "H8–H(l) 2.07", "H8–H(l) 2.22"], "structure_Å": "Ni1 0.00 0.00 1.56; C2 0.81 0.74 3.24; H3 0.55 0.01 4.02; H4 0.48 1.77 3.44; C5 1.90 0.50 2.39; H6 2.40 -0.46 2.49; C7 2.79 1.57 1.83; H8 2.39 2.57 2.04; H9 3.77 1.49 2.34; C10 -2.65 -1.72 4.05; H11 -2.76 -2.15 5.04; C12 -2.98 -2.34 2.84; H13 -3.34 -3.35 2.73; C14 -2.67 -1.45 1.75; H15 -3.81 -1.00 0.91; C16 -2.05 -0.26 2.37; H17 -2.10 0.73 1.91; C18 -2.12 -0.44 3.76; H19 -1.82 0.30 4.50; Ni(s) -0.59 -0.75 -0.84; Si(s) -0.56 1.49 -0.03; Si(s) 1.24 -1.76 0.19; Si(s) 3.11 1.47 -0.06; Si(s) -2.47 -1.89 -0.06; Ni(s) -4.48 -0.74 -0.77; H(l) 5.77 1.88 2.19; H(l) 1.97 4.57 2.37; H(l) 4.11 3.97 2.12"}}, "notes": ["In RPBE the reactant lies above the free molecule at this structure, so barriers and rates from that state mean little there."], "run_times": ["a search for a fragment's layers with the learned potential PET-MAD (180 atoms): 7,710 s on 16 vCPUs (AMD EPYC).", "anneals by molecular dynamics, and relaxations with a learned potential, and not DFT (132 atoms): 97 s on one shared H100.", "relaxations with a learned potential, and not DFT (132 atoms): 1 s on one shared H100.", "rev-vdW-DF2 relaxation of a slab in our DFT code, 4 runs (132 atoms): 87 to 315 s each on 16 vCPUs (AMD EPYC, Intel Xeon).", "rev-vdW-DF2 single point on a slab in our DFT code, with a search for lower electronic states, 4 runs (132 to 151 atoms): 112 to 575 s each on 16 vCPUs (AMD EPYC, Intel Xeon).", "a search for a fragment's poses with the learned potential PET-MAD (127 atoms): 819 s on 16 vCPUs (AMD EPYC).", "a search for a step's saddles with the learned potential PET-MAD, 2 runs (127 to 151 atoms): 4,008 to 4,160 s each on 16 vCPUs (AMD EPYC).", "a search for a fragment's poses among spectators with the learned potential PET-MAD (151 atoms): 2,087 s on 16 vCPUs (Intel Xeon).", "rev-vdW-DF2 search for a saddle and its ends in our DFT code, with the learned potential PET-MAD choosing the steps (151 atoms): 10,165 s on 16 vCPUs (Intel Xeon).", "r²SCAN+rVV10 single point on a slab in our DFT code, with a search for lower electronic states, 2 runs (132 to 151 atoms): 291 to 295 s each on 16 vCPUs (Intel Xeon).", "optB88-vdW single point on a slab in our DFT code, with a search for lower electronic states, 2 runs (132 to 151 atoms): 144 to 155 s each on 16 vCPUs (Intel Xeon).", "RPBE single point on a slab in our DFT code, with a search for lower electronic states, 2 runs (132 to 151 atoms): 96 to 141 s each on 16 vCPUs (Intel Xeon).", "rev-vdW-DF2 force constants of an adsorbate by finite differences in our DFT code, 4 runs (151 atoms): 484 to 1,094 s each on 16 vCPUs (AMD EPYC, Intel Xeon)."]}